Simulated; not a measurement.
{"formula": "AgScCr2O8", "space_group": "I-4m2", "property": "Seebeck coefficient against doping and temperature", "of": {"carriers": "electrons"}, "method": {"name": "Boltzmann equation at a constant relaxation time, on r²SCAN's bands with spin–orbit coupling", "program": "The DFT code and BoltzTraP2 26.3.1", "known_error": "In our tests on 18 doped crystals with gaps under 1 eV in r²SCAN, it missed 76 measured coefficients by 24 μV/K in the median, and nine in ten by under 100."}, "notes": ["BoltzTraP2 interpolated the bands from 52 k-points that symmetry leaves distinct, and misses further points near the edges by about 1 meV.", "Each mass is that of one parabolic band with as many electrons and the same conductivity or Seebeck coefficient. Those are of the electrons alone, and count the undoped crystal's own among them.", "The values without an axis are for grains of all orientations side by side.", "While one sign of carrier conducts, the coefficient depends on how the relaxation time changes with energy, and not on its length. The second set of values has scattering in proportion to the density of states, which in doped crystals missed measurements by more, nearly always falling short, and sometimes had the wrong sign.", "Doping only moves the Fermi level in the static crystal's bands, which is crude at 10²¹ per cm³. Phonon drag and polarons are left out, and whether the crystal can be so doped or so heated isn't calculated."], "caution": "Some of these results are doubtful; see the notes after them.", "values": {"net_doping_per_cm3": [1e+18, 1e+19, 1e+20, 1e+21], "seebeck_coefficient_microvolt_per_K": {"300 K": [-537, -340, -158, -43], "600 K": [-624, -435, -244, -96], "900 K": [-360, -464, -311, -147]}, "seebeck_coefficient_with_scattering_by_density_of_states_microvolt_per_K": {"300 K": [-483, -288, -114, 1], "600 K": [-569, -375, -185, -20], "900 K": [-431, -412, -236, -58]}, "seebeck_coefficient_by_axis_microvolt_per_K": {"a": {"300 K": [-537, -340, -158, -42], "600 K": [-624, -435, -243, -96], "900 K": [-370, -465, -311, -148]}, "c": {"300 K": [-537, -340, -158, -44], "600 K": [-624, -436, -245, -98], "900 K": [-338, -460, -310, -145]}}, "conductivity_over_relaxation_time_1e18_per_ohm_m_s": {"300 K": [0.019, 0.19, 1.9, 15], "600 K": [0.017, 0.17, 1.7, 13], "900 K": [0.063, 0.15, 1.3, 10]}, "conductivity_over_relaxation_time_by_axis_1e18_per_ohm_m_s": {"a": {"300 K": [0.02, 0.2, 1.9, 15], "600 K": [0.018, 0.18, 1.7, 13], "900 K": [0.064, 0.15, 1.3, 10]}, "c": {"300 K": [0.018, 0.18, 1.8, 14], "600 K": [0.016, 0.16, 1.6, 12], "900 K": [0.061, 0.14, 1.2, 9.5]}}, "undoped_seebeck_coefficient_microvolt_per_K": {"600 K": -367, "900 K": -313}, "undoped_seebeck_coefficient_with_scattering_by_density_of_states_microvolt_per_K": {"600 K": -582, "900 K": -418}, "undoped_seebeck_coefficient_by_axis_microvolt_per_K": {"a": {"600 K": -384, "900 K": -325}, "c": {"600 K": -331, "900 K": -287}}, "undoped_conductivity_over_relaxation_time_1e18_per_ohm_m_s": {"600 K": 0.0026, "900 K": 0.058}, "undoped_conductivity_over_relaxation_time_by_axis_1e18_per_ohm_m_s": {"a": {"600 K": 0.0027, "900 K": 0.058}, "c": {"600 K": 0.0026, "900 K": 0.056}}, "undoped_carriers_of_each_sign_per_cm3": {"600 K": 1.1e+17, "900 K": 3.3e+18}, "fermi_level_above_the_conduction_band_bottom_eV": {"300 K": [-0.1, -0.04, 0.04, 0.22], "600 K": [-0.25, -0.13, 0.0, 0.19], "900 K": [-0.34, -0.26, -0.08, 0.14]}, "conductivity_mass_in_electron_masses": {"300 K": [1.5, 1.5, 1.5, 1.9], "600 K": [1.6, 1.7, 1.7, 2.2], "900 K": [2.1, 2.1, 2.2, 2.8]}, "seebeck_mass_in_electron_masses": {"300 K": [1.4, 1.4, 1.4, 1.4], "600 K": [1.5, 1.5, 1.5, 1.7], "900 K": [1.7, 1.7, 1.7, 2.0]}, "highest_power_factor_over_relaxation_time_1e10_W_per_m_K2_s": {"300 K": 4.7, "600 K": 13, "900 K": 22}, "doping_at_that_power_factor_per_cm3": {"300 K": 2e+20, "600 K": 4e+20, "900 K": 1e+21}, "seebeck_coefficient_at_that_power_factor_microvolt_per_K": {"300 K": -130, "600 K": -142, "900 K": -147}, "gap_of_these_bands_eV": 0.79}, "structure": {"cell": {"a": 6.974, "c": 6.085}, "sites": [["Ag", "2a", 0, 0, 0], ["Sc", "2c", 0, 0.5, 0.25], ["Cr", "2b", 0, 0, 0.5], ["Cr", "2d", 0, 0.5, 0.75], ["O", "8i", 0.1965, 0, 0.6505], ["O", "8i", 0.3209, 0, 0.0729]], "relaxed_in": "r²SCAN", "starting_structure": "a calculated one from the Alexandria database"}, "ground_state": {"method": "r²SCAN", "program": "dft", "energy_above_hull_meV_per_atom": 35, "magnetic_order": "none"}, "notes_on_the_results": {"notes": ["The undoped crystal's own electrons and holes change the coefficient by 10 μV/K or more up to 10¹⁹ per cm³ at 900 K, and the second set's often at heavier doping and lower temperature too. Those values hang on the gap, and on giving electrons and holes the same relaxation time. r²SCAN usually makes a gap too narrow. HSE06 gives these bands a gap of 1.73 eV.", "The bands have a gap of 0.79 eV, against a gap of 0.82 eV without spin–orbit coupling.", "Within 0.3 eV of their bottom, the conduction bands have minima at Γ (one valley) and at Γ (one valley, 0.29 eV higher).", "The undoped values hang on the gap, and the coefficient above all on the assumption that electrons and holes have the same relaxation time. At 300 K the gap is too wide for the sums to give them.", "The highest power factor is sought among the dopings of 10¹⁷ to 10²¹ per cm³ that give the coefficient the carriers' own sign, and leave the Fermi level within 0.5 eV of the gap. At 900 K it is still rising at one of those limits.", "The remaining notes are on the crystal's structure and ground state.", "At its size, the gap in r²SCAN is typically 20 to 40% too narrow, by our tests, and can be under half the real one."]}, "run_times": {"this_property": ["r²SCAN+SOC single point with band energies, 2 runs (12 atoms, 5×5×5 k-mesh, bands at 36 k-points): 13 s each on 16 vCPUs (AMD EPYC).", "BoltzTraP2, band interpolation and Boltzmann transport (12 atoms, 18 bands, 52 irreducible k-points): 9 s on 4 vCPUs (AMD EPYC).", "BoltzTraP2, band interpolation and search for valleys (12 atoms, 18 bands, 52 irreducible k-points): 3 s on 4 vCPUs (AMD EPYC).", "Together these used 7.7 vCPU-minutes."]}}